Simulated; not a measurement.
{"material": "amorphous Zr₉₁La₉ oxide", "family": "amorphous high-κ oxides", "design": {"base": "Zr", "second": "La", "second_percent": 9, "third": null, "third_percent": 0, "fourth": null, "fourth_percent": 0, "nitrogen": 0}, "nominal_atomic_percent": {"La": 3.05, "O": 66.16, "Zr": 30.8}, "method": "One cell of this glass, which learned potentials quenched from the melt and DFT then relaxed. One cell's values scatter about the glass's. Springs kept the hot anions from pairing. So fast a quench leaves more disorder than a real glass has, and the composition may really crystallise or unmix. VASP then calculated the cells in r²SCAN+rVV10 at one k-point, without spin. A cell counts as relaxed if no force is over 0.15 eV/Å. A learned potential proposes how the ions follow a strain or a field, and directions in which it slides are pinned. That can leave one cell's modulus a fifth too high. The moduli are Voigt's averages, an upper bound. Neighbours are counted within 1.32 times the cation's usual distance to its three nearest anions, and their means are over the cations. The mean bond length averages each kind of bond's median. The formation energy is from the elements' crystals and molecules, whose runs had their own cutoff and k-meshes, with no correction. The electrons' responses are plain r²SCAN's. The spectrum is of independent electrons on a finer mesh, with the empty bands raised by HSE06's shift. Tauc's line is fitted where α is 30,000 to 200,000 per cm, and no gap is given where it ends well below the cells' lowest transitions. The index is at 633 nm, from ε∞ in a finite field, with that spectrum's dispersion.", "check_against_measurements": {"summary": "Against measurements on dense films and bulk glasses of oxides and oxynitrides, this method's mean error, and its root-mean-square error in a change, were: density 1% low and 5% (45 cases); Young's modulus 18% low and 21% (29 cases); index 1% high and 3% (34 cases); dielectric constant κ 3% low and 37% (76 cases); Tauc gap 13% low and 23% (31 cases, and 1 with no value). Over amorphous materials of all sorts, they were 1% high and 2% for 50 bond lengths, and 1% high and 13% for 53 coordination numbers. No formation energy or thermal conductivity was compared.", "properties": {"density": {"bar": "met", "least_change_taken_as_resolved": "12%"}, "Young's modulus": {"bar": "missed, with an error in a change of 21% (23% among films), against a bar of 11% and 64% for predicting no change", "least_change_taken_as_resolved": "26%"}, "refractive index": {"bar": "missed, with an error in a change of 4.1% among films, against a bar of 3.5% and 19% for predicting no change", "least_change_taken_as_resolved": "7%"}, "dielectric constant κ": {"bar": "missed, with an error in a change of 37% (45% among films), against a bar of 15% and 90% for predicting no change", "least_change_taken_as_resolved": "57%"}, "Tauc gap": {"bar": "missed, with an error in a change of 23%, against a bar of 9% and 39% for predicting no change", "least_change_taken_as_resolved": "26%"}, "mean bond length": {"bar": "missed, with an error in a change of 2.7% among films, against a bar of 2% and 22% for predicting no change", "least_change_taken_as_resolved": "4%"}, "mean coordination number": {"bar": "missed, with an error in a change of 13% (15% among films), against a bar of 10% and 69% for predicting no change", "least_change_taken_as_resolved": "17%"}}}, "known_limit": "In the comparison with measurements, five of nine films with much La or Zr had a calculated κ of 1.6 to 1.8 times the measured one, though two of LaLuO₃ had a third too little. So a rise in κ that comes from adding either may not be real.", "atoms_in_the_cell": {"La": 4, "O": 68, "Zr": 31}, "density_g_per_cm3": 5.707, "mean_coordination": 6.543, "mean_bond_length_angstrom": 2.174, "formation_energy_ev_per_atom": -3.681, "static_dielectric_constant": 25.861, "refractive_index": 2.195, "tauc_gap_ev": 4.959, "electronic_dielectric_constant": 4.652, "hse06_gap_between_levels_at_gamma_ev": 4.585, "failures": ["It gave no elastic constants. They came out unstable, which this method's noise can cause."], "structure_from_the_learned_potential": {"cubic_cell_side_angstrom": 10.919, "positions_angstrom": {"La": [[4.306, 6.041, 9.747], [0.269, 4.856, 6.947], [1.029, 8.131, 0.624], [4.535, 10.173, 9.784]], "O": [[6.876, 10.069, 0.507], [10.724, 2.114, 6.962], [9.235, 5.962, 7.826], [7.161, 6.157, 9.379], [5.122, 1.213, 5.417], [0.677, 3.947, 4.492], [6.365, 6.225, 3.524], [10.808, 1.89, 2.893], [9.359, 5.441, 10.805], [4.969, 8.093, 10.619], [7.456, 8.559, 2.882], [10.603, 2.343, 0.046], [1.203, 9.059, 6.488], [2.569, 7.05, 4.557], [5.956, 3.649, 4.005], [3.395, 2.543, 4.073], [4.541, 2.327, 7.923], [9.12, 4.037, 5.743], [4.171, 5.086, 5.144], [10.009, 10.137, 7.079], [9.119, 0.623, 4.793], [2.188, 0.845, 2.288], [10.285, 9.25, 3.973], [1.706, 9.157, 2.685], [2.02, 6.137, 10.808], [4.55, 9.834, 2.217], [0.248, 6.587, 5.493], [0.238, 4.229, 1.842], [0.896, 0.789, 4.887], [8.423, 2.741, 3.68], [8.855, 6.861, 4.256], [9.501, 8.245, 0.563], [0.555, 3.746, 9.003], [8.28, 8.956, 9.229], [5.938, 10.744, 8.016], [0.112, 10.494, 0.876], [2.84, 0.4, 7.302], [7.633, 2.957, 0.776], [8.493, 4.925, 2.352], [3.923, 8.694, 7.605], [3.481, 10.3, 4.656], [6.415, 3.433, 6.672], [6.364, 0.599, 3.199], [2.28, 9.327, 9.882], [2.448, 6.436, 7.694], [5.914, 3.912, 9.653], [8.756, 0.763, 1.452], [5.156, 4.663, 1.025], [5.172, 5.855, 7.64], [7.056, 6.036, 5.875], [8.279, 3.364, 8.696], [7.158, 6.778, 0.954], [4.323, 7.186, 2.332], [5.863, 1.388, 10.275], [8.785, 0.568, 9.388], [6.719, 10.056, 5.608], [2.532, 3.435, 6.703], [2.215, 2.925, 0.871], [8.323, 8.345, 6.413], [3.065, 3.908, 9.697], [4.825, 1.922, 1.679], [7.809, 1.221, 6.976], [4.962, 8.19, 5.206], [2.652, 4.875, 2.802], [0.871, 1.006, 9.01], [0.152, 7.644, 9.129], [0.014, 6.843, 2.386], [3.203, 1.234, 10.195]], "Zr": [[7.296, 4.895, 0.124], [9.44, 3.006, 1.782], [4.476, 2.886, 10.855], [1.78, 2.935, 2.92], [4.75, 5.121, 3.043], [7.292, 5.11, 7.609], [7.065, 7.896, 4.809], [0.398, 10.706, 3.108], [9.11, 7.048, 9.51], [3.405, 8.579, 3.53], [9.927, 2.203, 8.934], [0.878, 0.21, 6.792], [7.708, 4.723, 4.322], [10.214, 8.339, 5.671], [4.45, 3.189, 5.871], [8.898, 10.148, 0.044], [8.842, 7.005, 2.226], [1.846, 8.283, 8.213], [8.033, 10.114, 7.507], [5.868, 8.318, 1.484], [6.526, 2.077, 8.364], [1.377, 1.045, 0.191], [4.275, 0.799, 3.35], [1.08, 5.871, 3.72], [1.111, 4.415, 10.863], [4.701, 10.171, 6.333], [10.127, 2.357, 4.949], [2.552, 2.358, 8.349], [7.249, 1.219, 4.911], [3.97, 6.691, 6.314], [6.767, 1.095, 1.263]]}}, "structure_relaxed_by_dft": {"cubic_cell_side_angstrom": 10.917, "positions_angstrom": {"La": [[4.282, 6.051, 9.741], [0.261, 4.844, 6.948], [1.017, 8.15, 0.642], [4.55, 10.171, 9.775]], "O": [[6.869, 10.062, 0.51], [10.712, 2.114, 6.958], [9.233, 5.975, 7.819], [7.171, 6.16, 9.391], [5.147, 1.214, 5.391], [0.677, 3.925, 4.503], [6.371, 6.244, 3.519], [10.793, 1.894, 2.899], [9.379, 5.408, 10.799], [4.976, 8.092, 10.624], [7.464, 8.565, 2.893], [10.595, 2.342, 0.05], [1.208, 9.051, 6.504], [2.579, 7.037, 4.546], [5.925, 3.677, 3.967], [3.388, 2.536, 4.079], [4.534, 2.325, 7.902], [9.133, 4.051, 5.737], [4.172, 5.088, 5.156], [10.015, 10.142, 7.074], [9.188, 0.568, 4.724], [2.172, 0.845, 2.287], [10.302, 9.206, 3.992], [1.697, 9.165, 2.697], [1.994, 6.149, 10.814], [4.544, 9.83, 2.217], [0.274, 6.569, 5.491], [0.235, 4.228, 1.863], [0.922, 0.799, 4.887], [8.399, 2.721, 3.698], [8.862, 6.862, 4.282], [9.491, 8.236, 0.571], [0.561, 3.734, 9.0], [8.291, 8.954, 9.236], [5.951, 10.766, 7.996], [0.089, 10.494, 0.882], [2.863, 0.364, 7.299], [7.626, 2.963, 0.773], [8.496, 4.917, 2.375], [3.929, 8.7, 7.622], [3.476, 10.308, 4.657], [6.406, 3.455, 6.666], [6.356, 0.59, 3.162], [2.283, 9.354, 9.919], [2.457, 6.447, 7.708], [5.914, 3.922, 9.633], [8.744, 0.77, 1.449], [5.154, 4.673, 1.011], [5.182, 5.874, 7.642], [7.051, 6.043, 5.875], [8.28, 3.357, 8.667], [7.174, 6.777, 0.961], [4.316, 7.189, 2.327], [5.867, 1.399, 10.253], [8.759, 0.571, 9.378], [6.729, 10.037, 5.591], [2.52, 3.427, 6.692], [2.203, 2.923, 0.864], [8.321, 8.344, 6.437], [3.06, 3.918, 9.691], [4.81, 1.924, 1.665], [7.829, 1.223, 6.927], [4.951, 8.205, 5.213], [2.652, 4.857, 2.804], [0.872, 1.002, 8.989], [0.144, 7.676, 9.124], [0.012, 6.839, 2.389], [3.205, 1.238, 10.185]], "Zr": [[7.281, 4.895, 0.123], [9.425, 3.011, 1.796], [4.475, 2.891, 10.843], [1.777, 2.915, 2.918], [4.735, 5.144, 3.038], [7.28, 5.117, 7.613], [7.065, 7.895, 4.817], [0.363, 10.708, 3.139], [9.113, 7.043, 9.52], [3.399, 8.585, 3.534], [9.921, 2.2, 8.937], [0.886, 0.212, 6.79], [7.681, 4.711, 4.333], [10.216, 8.312, 5.698], [4.449, 3.182, 5.853], [8.898, 10.145, 0.049], [8.847, 7.004, 2.25], [1.855, 8.304, 8.24], [8.044, 10.109, 7.522], [5.874, 8.309, 1.489], [6.528, 2.076, 8.328], [1.379, 1.033, 0.19], [4.271, 0.802, 3.342], [1.076, 5.85, 3.718], [1.084, 4.422, 10.871], [4.682, 10.187, 6.333], [10.118, 2.37, 4.954], [2.55, 2.372, 8.346], [7.295, 1.094, 4.873], [3.963, 6.701, 6.315], [6.758, 1.103, 1.239]]}}, "run_times": ["melt and quench on the learned potential PET-MAD-S 1.6 (with VASP's single points, to correct its pressure), 6 runs (98 to 103 atoms): 3,134 to 9,835 s each on 4 vCPUs (AMD EPYC, Intel Xeon).", "r²SCAN+rVV10 relaxation in VASP, 6 runs (98 to 103 atoms): 296 to 1,235 s each on 16 vCPUs (AMD EPYC, Intel Xeon).", "r²SCAN response to a field in VASP, 4 runs (98 to 103 atoms): 1,962 to 3,588 s each on 16 vCPUs (AMD EPYC, Intel Xeon).", "r²SCAN+rVV10 force constants in VASP, 4 runs (98 to 103 atoms): 579 to 871 s each on 16 vCPUs (AMD EPYC).", "r²SCAN+rVV10 elastic constants in VASP, with no result: 964 s on 16 vCPUs (AMD EPYC).", "HSE06 levels in VASP, 4 runs (98 to 103 atoms): 255 to 598 s each on 16 vCPUs (AMD EPYC).", "r²SCAN optical spectrum in VASP, 4 runs (98 to 103 atoms): 699 to 2,166 s each on 16 vCPUs (AMD EPYC, Intel Xeon).", "r²SCAN+rVV10 elastic constants in VASP, 5 runs (98 to 100 atoms): 1,048 to 1,892 s each on 16 vCPUs (AMD EPYC)."]}